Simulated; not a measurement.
{"title": "A matched pair for the selective deposition of Co: CoCp₂, with BuSH as the inhibitor, on Co(0001) and on SiO₂", "precursor": "CoCp₂ [bis(cyclopentadienyl)cobalt]", "inhibitor": "BuSH [butanethiol]", "co-reactant": "H₂ [hydrogen]", "series": ["Selective deposition: each precursor, after BuSH [butanethiol], on two surfaces. The first is bare Co(0001), and the second is amorphous SiO₂ with 4.1 OH per nm²", "Selective deposition: CoCp₂ [bis(cyclopentadienyl)cobalt], after each inhibitor, on two surfaces. The first is bare Co(0001), and the second is amorphous SiO₂ with 4.1 OH per nm²"], "method": "Plane-wave PAW DFT, on periodic slabs. Learned potentials quenched any glass and proposed the poses and paths, and r²SCAN+rVV10 refined the lowest, so it gives the structures, bond lengths and charges. The other functionals' energies are single points on those structures, with hybrids only where the slab has a gap. A lower pose or path may exist, and only a few sorts of first reaction were searched. On a layer those were up to three sorts at what is left of the surface, and one attack on the inhibitor.", "known_errors": "Such calculations failed our test of whether they predict a measured selectivity. A kinetic rule, which we fixed beforehand, turned their energies into a call of growth on one surface, on the other, or with no selectivity. It was right for 22 of 50 published cases (44%), where always saying “no selectivity” is right for 25. Of the 25 selective cases it got 6 and had 3 backwards, and it called 9 of the other 25 selective. Where all the functionals agreed it was right for 19 of 38. On 24 further cases it got 11, as does that same guess. This tests the slabs, the energies and that rule together, and says nothing of any one energy's accuracy. The simpler comparisons of rates that are given here weren't tested themselves, and neither they nor the methods' agreement should be read as a forecast of whether or where a film grows. Each surface is one small, ideal patch, which is taken to stay as it is. A rate is that of the most reactive site that was found, however scarce, so a face with few such sites can seem as reactive as one with many. Steps, grain boundaries, dirt, later reactions, the precursor's decomposition in the gas and the growth of nuclei are left out, so a ratio of first steps' rates isn't a film's selectivity. This method's transition states missed our check against measurements: r²SCAN+rVV10 put 18 of 19, mostly of small molecules on silicon and metals, lower against the gas than experiments do, and was off by 0.38 eV on average (76% of their mean size, or 3.7 decades in a rate at 250 °C), and rev-vdW-DF2 by 0.30 eV (59%). A second check judged r²SCAN+rVV10's mean errors by pass marks that we fixed beforehand. Its measurements are mostly of small molecules, and its desorptions mostly of weakly bound ones, near 200 K. The 55 free-energy barriers to desorption from metals were 22% off, mostly too high, which passes, but is no better than guessing one value for all (rev-vdW-DF2 was 30% off, mostly too low, and misses). Without Au and Ag r²SCAN+rVV10's error is 32%, which would miss. The 31 on bare oxides and graphite were 18% off, which passes (rev-vdW-DF2 was 29% off, and misses). The 20 prefactors of desorption were 1.5 decades off, mostly too high, which only just passes, but is no better than guessing one value for all. The 16 free-energy barriers to a first reaction on metals were 26% off, mostly too low, which misses (rev-vdW-DF2 was 26% off, mostly too low, and misses). The 14 free-energy barriers to a layer's decomposition on metals were 51% off, mostly too high, which misses, and is no better than guessing one value for all (rev-vdW-DF2 was 50% off, and misses). The worst was four times too high, in a perfect layer that left its fragments no free site, and 3 more layers gave no value. The 10 chances that a precursor reacts at a collision were 4.2 decades off, too high in 8, which misses, and is no better than guessing one value for all (rev-vdW-DF2 was 4.0 decades off, too high in 8, and misses). About half of those references are our estimates from the dose that saturates a face, whereas the calculation is for its best site. The 12 chances that H₂ or CH₄ reacts at a collision with a metal were 1.6 decades off, too high in 12, which passes (rev-vdW-DF2 was 1.0 decades off, too high in 10, and passes). The 43 full layers' densities were 27% off, which misses. On metals the outcome was right for 42 of 43 molecules that react on heating, and 18 of 27 that leave whole, which misses. Another 5 of its slowest cases hadn't ended. No rate was checked for a precursor of Mo, Ru or Hf, on a native oxide, or for any precursor on a layer. The SiO₂ slab isn't in its lowest form. The values here count from the slab as it was prepared, unless they say otherwise.", "definitions": "Energies are electronic ones, in eV, with no zero-point term. A binding energy, a top and a reaction energy count from the surface and the molecule apart, and are negative where they lie lower. A reaction's top is its highest saddle, or what stands in for one, and its products may lie higher still. Its barrier is that top above the whole molecule's bound state, as it's given. No barrier was searched between that state and the gas or a path's start, so the desorption barrier is taken as the binding's size. A reaction's values are those of the site where its path was followed, and its product may lie lower at another. A table of the fastest reaction's rates takes each method's own fastest at each temperature. But on a layer each reaction's way in from the gas was followed too, and gives the top where it's the harder step. A layer's loss counts from the intact layer, with any co-reactant apart. It's that of one of the better-held molecules, so a weaker one may go sooner, and the last ones later. A method that has no value for it is given r²SCAN+rVV10's in the fates. Those and the uptakes are a freshly dosed layer's, before any co-reactant. A star marks what is bound to the surface, and ·H a molecule or ligand that has taken up a hydrogen.", "rates": {"about": "Rates are by transition-state theory, from each named method's energies on r²SCAN+rVV10's structures, with a value for each temperature. The spread is the range of the methods' logarithms. rev-vdW-DF2 and optB88-vdW are close kin, so their agreement shows little. Gases are ideal, with their translation, rigid rotation, symmetry number and spin. Calculated vibrations are r²SCAN+rVV10's harmonic ones, of the whole molecule and of the surface's light atoms that it engages. A small imaginary one counts as real, and any under 50 cm⁻¹ is raised to that. Estimated vibrations come from a rule of ours, which turns a gas's rigid motions into soft vibrations and is fitted to calculated ones, so their prefactors are only typical ones. On 919 calculated states, most of them outside that fit, it misses the free energy's thermal part by 12% on average (about 13-fold in a rate at 280 °C), and by far more with bulky ligands, so it's shifted to match a like calculated state where there is one. For a bulky precursor that is bonded or reacting on an insulator's layer, that shift instead comes from fits of ours to how tightly its structure is held, made on about 4,000 calculated states. With each face left out in turn, they miss those states' thermal part by 5% on average (about threefold in a rate at 250 °C). They're less sure in the most crowded states, and at a top that is no saddle. On a conductor's layer the same fits are used, and are less sure, since they were made on insulators. They're corrected there by half of their mean miss on the clean face, for that precursor or else for others. Every site is taken to cover 0.2 nm², to match the calculated one, to ignore its neighbours and to trap each molecule that strikes it while it's empty. Desorption follows from that by detailed balance. “At once” marks a constant over kT/h, about 10¹³ s⁻¹, where this theory fails and no spread is given. A reaction's rate is how fast an unreacted site is converted for good, if that were its only reaction. A product can fall back until its by-product leaves, or until a further step uses it up, which is assumed to take a second. Only the time that a site spends unreacted is counted, so a rate can exceed that step's. A layer's group that leaves as a molecule counts as lost only once it's in the gas. An H atom that splits off an arriving molecule on a metal is assumed not to return. The rate includes the wait for a molecule, so it can't exceed the collisions, and methods that all reach that limit may still differ on the barrier. Tunnelling, other conformers and a weakly bound molecule's free gliding are left out, so the spread isn't the whole error. These are single steps on an ideal face, and not rates of growth.", "celsius": [150, 250, 350], "pressures_Pa": {"precursor": 10, "inhibitor": 100, "co-reactant": 100}}, "surfaces": {"Co(0001)": {"is": "bare Co(0001)", "work_function_eV": {"r²SCAN+rVV10": 5.11}}, "SiO₂": {"is": "amorphous SiO₂ with 4.1 OH per nm²", "note": "This is one patch of 1.5 nm² of one glass, whose sites differ from each other and from other patches'. It has strained small rings, and hollows about 5 Å deep.", "slab's_band_edges_from_the_vacuum_eV": {"r²SCAN+rVV10": {"highest_filled": -8.15, "lowest_empty": -1.93}, "HSE06-D3(BJ)": {"highest_filled": -9.09, "lowest_empty": -1.75}}}}, "precursor_on_the_clean_surfaces": {"Co(0001)": {"cell": "0.84 nm², 64 atoms before the gas, 3×3 k-points and 510 eV", "doubts": ["Some of these results are doubtful; see the notes after them."], "whole_molecule": {"shortest_distances_Å": {"its Co to the face's Co": 2.2, "its C to the face's Co": 2.12}, "its_most_stretched_bond": "Co–C, by 62%", "bader_charge_of_the_bound_molecule_e": -0.74, "binding_energy_eV": {"r²SCAN+rVV10": -1.87, "rev-vdW-DF2": -1.42, "optB88-vdW": -1.39, "spread": "0.48 eV (26%)"}, "vibrations": "calculated", "desorption": {"log10_prefactor_per_second_at_250_C": 18.2, "log10_rate_constant_per_second": {"r²SCAN+rVV10": [-4.5, -0.1, 2.8], "rev-vdW-DF2": [0.9, 4.2, 6.4], "optB88-vdW": [1.3, 4.5, 6.7], "spread": [5.8, 4.6, 3.9]}}}, "fastest_reaction_by_r²SCAN+rVV10_at_250_C": {"equation": "CoCp₂ → Co(C₅H₅)* + C₅H₅*", "doubts": ["Some of these results are doubtful; see the notes after them."], "sort": "scission of its Co–C₅H₅ bond", "lengths_at_its_top_Å": {"Co–C, parting": 2.1}, "bader_charge_of_the_gas's_atoms_at_its_end_e": -0.61, "vibrations": "calculated and estimated", "log10_prefactor_per_second_at_250_C": 13.0, "notes_on_the_results": {"doubts": ["A constrained structure stands in for its transition state, so its rate is rough.", "On its path the molecule comes near its periodic image, so the values include that contact."]}}, "other_reactions": [{"equation": "CoCp₂ → C₁₀H₉Co* + H*, by C–H scission"}], "notes_on_the_results": {"doubts": ["The bound molecule comes within 2.1 Å of its periodic image, so its energy includes that contact.", "The bound molecule has a bond far longer than in the gas (Co–C, by 62%), so it's only loosely called whole. Its binding, and the barriers that count from it, are those of a molecule that has already opened or partly come apart."]}}}, "inhibitor_on_the_clean_surfaces": {"Co(0001)": {"cell": "0.84 nm², 64 atoms before the gas, 3×3 k-points and 510 eV", "whole_molecule": {"shortest_distances_Å": {"its S to the face's Co": 2.2}, "bader_charge_of_the_bound_molecule_e": -0.09, "binding_energy_eV": {"r²SCAN+rVV10": -1.6, "rev-vdW-DF2": -1.4, "optB88-vdW": -1.4, "spread": "0.20 eV (13%)"}, "vibrations": "calculated", "desorption": {"log10_prefactor_per_second_at_250_C": 18.0, "log10_rate_constant_per_second": {"r²SCAN+rVV10": [-0.2, 3.3, 5.6], "rev-vdW-DF2": [2.2, 5.2, 7.3], "optB88-vdW": [2.2, 5.2, 7.2], "spread": [2.4, 1.9, 1.7]}}}, "fastest_reaction_by_r²SCAN+rVV10_at_250_C": {"equation": "BuSH → SBu* + H*, by S–H scission", "sort": "scission of its S–H bond", "lengths_at_its_top_Å": {"S–H, parting": 1.42}, "bader_charge_of_the_gas's_atoms_at_its_end_e": -0.77, "vibrations": "calculated", "log10_prefactor_per_second_at_250_C": 12.4}}, "SiO₂": {"cell": "1.45 nm², 101 atoms before the gas, 1×1 k-points and 540 eV", "whole_molecule": {"shortest_distances_Å": {"its S to the face's H": 2.17}, "bader_charge_of_the_bound_molecule_e": 0.09, "binding_energy_eV": {"r²SCAN+rVV10": -0.94, "rev-vdW-DF2": -0.9, "optB88-vdW": -1.14, "HSE06-D3(BJ)": -1.03, "ωB97M-V": -0.94, "spread": "0.24 eV (26%)"}, "vibrations": "calculated", "desorption": {"log10_prefactor_per_second_at_250_C": 17.4, "log10_rate_constant_per_second": {"r²SCAN+rVV10": [7.6, 9.5, 10.8], "rev-vdW-DF2": [8.1, 9.9, 11.1], "optB88-vdW": [5.2, 7.5, 9.1], "HSE06-D3(BJ)": [6.5, 8.6, 10.0], "ωB97M-V": [7.6, 9.5, 10.8], "spread": [2.9, 2.4, 2.0]}}}, "fastest_reaction_by_r²SCAN+rVV10_at_250_C": {"equation": "OH* + BuSH → SBu* + H₂O", "sort": "condensation of its S–H with the face's O–H group", "lengths_at_its_top_Å": {"S–H, parting": 1.68, "Si–O, parting": 1.74, "H–O, forming": 1.16, "Si–S, forming": 2.47}, "desorption_barrier_of_the_by_product_eV": {"r²SCAN+rVV10": 0.2, "rev-vdW-DF2": 0.06, "optB88-vdW": 0.13, "HSE06-D3(BJ)": 0.06, "ωB97M-V": 0.17, "spread": "0.14 eV (70%)"}, "vibrations": "calculated", "log10_prefactor_per_second_at_250_C": 11.9}, "other_reactions": [{"equation": "BuSH → SBu* + H*, by S–H scission, opening one of the face's Si–O bonds", "notes_on_the_results": {"doubts": ["At 250 °C its product mostly falls back.", "A path with a saddle 0.12 eV lower was passed over, for its poorer product or its other stages."]}}]}}, "inhibitor_layers": {"Co(0001)": {"form": "a layer of C₄H₉S from BuSH, held by S–Co bonds (BuSH → C₄H₉S* + ½ H₂)", "molecules_in_the_cell": 9, "molecules_per_nm2": 6.1, "height_Å": 7.9, "bonds_to_the_face": {"S–Co": {"for_each_molecule": 2.9, "mean_Å": 2.28}}, "share_of_the_face_hidden_from_above": 0.99, "widest_opening_from_above_Å": 0.3, "widest_opening_with_one_missing_Å": 2.7, "energy_of_adding_the_first_eV": {"r²SCAN+rVV10": -2.1, "rev-vdW-DF2": -1.96, "optB88-vdW": -1.96, "spread": "0.14 eV (7%)"}, "loss_by_heat": {"equation": "C₄H₉S* → C₄H₉* + S*", "doubts": ["Some of these results are doubtful; see the notes after them."], "reaction_energy_eV": {"r²SCAN+rVV10": 0.88, "rev-vdW-DF2": 0.88, "optB88-vdW": 0.83, "spread": "0.05 eV (6%)"}, "vibrations": "calculated and estimated", "log10_rate_of_crossing_its_top_per_molecule_per_second": {"r²SCAN+rVV10": [2.0, 4.1, 5.6], "rev-vdW-DF2": [2.6, 4.6, 6.0], "optB88-vdW": [2.8, 4.8, 6.1], "spread": [0.8, 0.7, 0.5]}, "notes_on_the_results": {"doubts": ["By r²SCAN+rVV10 at 250 °C its product mostly falls back, so its rate of crossing is an upper limit on its decomposing by this path.", "In C₄H₉S* → C₄H₉* + S* nothing was followed to the gas. Its products lie where the path ended, which may be far above their lowest places. So the molecule may decompose nearly as fast as it crosses that top."]}}, "loss_by_H₂": {"equation": "C₄H₉S* + H₂ → BuSH + H*", "doubts": ["Some of these results are doubtful; see the notes after them."], "reaction_energy_with_the_by_product_in_the_gas_eV": {"r²SCAN+rVV10": 1.58, "rev-vdW-DF2": 1.6, "optB88-vdW": 1.83, "spread": "0.25 eV (16%)"}, "vibrations": "calculated", "log10_rate_per_molecule_per_second": {"r²SCAN+rVV10": [-9.8, -6.8, -5.0], "rev-vdW-DF2": [-10.1, -7.1, -5.3], "optB88-vdW": [-12.5, -8.4, -5.8], "spread": [2.7, 1.6, 0.8]}, "notes_on_the_results": {"doubts": ["Its saddle is very loose, or another motion's.", "This is of H₂'s binding. No bound state of the whole molecule was found."]}}}, "SiO₂": {"form": "a layer of C₄H₉S from BuSH, held by S–Si bonds, in place of some of the face's OH (BuSH + OH* → C₄H₉S* + H₂O)", "molecules_in_the_cell": 5, "molecules_per_nm2": 3.4, "height_Å": 3.5, "bonds_to_the_face": {"S–Si": {"for_each_molecule": 1.0, "mean_Å": 2.11}}, "share_of_the_face_hidden_from_above": 0.94, "widest_opening_from_above_Å": 1.6, "widest_opening_with_one_missing_Å": 2.4, "face's_protons_left_in_the_cell": {"O–H": 1}, "energy_of_adding_the_first_eV": {"r²SCAN+rVV10": 0.24, "rev-vdW-DF2": 0.19, "optB88-vdW": 0.06, "HSE06-D3(BJ)": 0.06, "ωB97M-V": 0.2, "spread": "0.18 eV (75%)"}, "notes_on_the_results": {"doubts": ["By r²SCAN+rVV10 this form wouldn't be taken up in 100 s at 100 Pa and then stay for a second, between 100 and 300 °C, so the layer may not form.", "At 200 °C, with the inhibitor at 100 Pa and what it gives off at 0.1 Pa, this layer's free energy is about 1.7 eV a cell above that of the clean face, by r²SCAN+rVV10 and a lone molecule's thermal terms. So it would fill only with more of the inhibitor, or less of that gas."]}}}, "precursor_on_a_full_layer": {"Co(0001)": {"note": "These take the layer as given, though r²SCAN+rVV10 doesn't show it to stay at 150 or 250 or 350 °C.", "cell": "1.47 nm², with 238 atoms in the slab and its layer, 2×2 k-points and a cutoff of 510 eV", "whole_molecule": {"shortest_distances_Å": {"its H to an inhibitor's H": 2.14}, "height_of_its_Co_above_the_undisturbed_layer's_highest_heavy_atom_Å": 3.8, "bader_charge_of_the_bound_molecule_e": 0.05, "binding_energy_eV": {"r²SCAN+rVV10": -0.35, "rev-vdW-DF2": -0.31, "optB88-vdW": -0.48, "spread": "0.17 eV (49%)"}, "vibrations": "estimated", "desorption": {"log10_rate_constant_per_second": {"r²SCAN+rVV10": ["at once", "at once", "at once"], "rev-vdW-DF2": ["at once", "at once", "at once"], "optB88-vdW": [12.1, 13.0, "at once"]}}}}, "SiO₂": "It wasn't calculated, since this layer isn't shown to stay at any of these temperatures, by any of the methods."}, "precursor_on_a_layer_with_one_molecule_missing": {"Co(0001)": {"note": "These take the layer as given, though r²SCAN+rVV10 doesn't show it to stay at 150 or 250 or 350 °C.", "cell": "1.47 nm², with 224 atoms in the slab and its layer, 2×2 k-points and a cutoff of 510 eV", "whole_molecule": {"shortest_distances_Å": {"its H to an inhibitor's H": 2.26}, "height_of_its_Co_above_the_undisturbed_layer's_highest_heavy_atom_Å": 2.0, "bader_charge_of_the_bound_molecule_e": 0.06, "binding_energy_eV": {"r²SCAN+rVV10": -0.53, "rev-vdW-DF2": -0.44, "optB88-vdW": -0.68, "spread": "0.24 eV (45%)"}, "vibrations": "estimated", "desorption": {"log10_prefactor_per_second_at_250_C": 16.5, "log10_rate_constant_per_second": {"r²SCAN+rVV10": [11.5, 12.5, 13.1], "rev-vdW-DF2": [12.6, "at once", "at once"], "optB88-vdW": [9.7, 11.0, 11.9], "spread": [2.9, null, null]}}}, "fastest_reaction_by_r²SCAN+rVV10_at_250_C": {"equation": "CoCp₂ → C₁₀H₉Co* + H*, by C–H scission", "doubts": ["Its way in between the inhibitors wasn't followed all the way from the gas, and may have a higher point.", "Some of these results are doubtful; see the notes after them."], "sort": "scission of one of its C–H bonds", "lengths_at_its_top_Å": {"C–H, parting": 1.67}, "reaction_energy_eV": {"r²SCAN+rVV10": 0.42, "rev-vdW-DF2": 0.45, "optB88-vdW": 0.37, "spread": "0.08 eV (19%)"}, "vibrations": "estimated", "log10_prefactor_per_second_at_250_C": 9.3, "notes_on_the_results": {"doubts": ["By r²SCAN+rVV10 at 250 °C its H could return within a second, so its rate holds only if that H is carried off.", "Its saddle wasn't followed down to the reactants and the products."]}}}, "SiO₂": "It wasn't calculated, since this layer isn't shown to stay at any of these temperatures, by any of the methods."}, "comparison": {"about": "These are calculated steps on ideal slabs, and no forecast of whether or where a film grows, even where the methods agree. A rule that we built on such steps called 22 of 50 published cases of selective deposition rightly (44%), where always saying “no selectivity” gets 25. What follows comes from the same states as the rates above. The precursor's uptake is how often an empty site gains it for at least a second. Where the bound molecule stays that long, every collision is assumed to count, less any that a calculated saddle before that state turns back. Otherwise it's the collisions times the chance of its likeliest reaction that leaves its central atom there. It has a range where a product can fall back or carry that atom off, or where the whole molecule, if it ignored its neighbours, would fill most sites but leaves within a second, as the further step that uses that state up takes a second or no time. Where r²SCAN+rVV10 has a by-product leave within that second, its calculated exit is the further step, and gives no range. By our own criterion the inhibitor stays where a lone molecule takes the layer's form within 100 s at 100 Pa, and then can't return to the gas within a second. A form that loses an H to a metal, or an acidic one to a bare metallic nitride's N or a metal's adsorbed O (whose hop to the metal is assumed), stays instead unless it's over 0.2 eV uphill in free energy, with that H adsorbed or gone as H₂ at 0.1 Pa, and always where we lack the H's energy. The layer is then taken to be complete, unless heat removes one of its molecules, or takes one over the top of a scission on a metal (other than a β hydrogen's), within a second, which may only thin it, and the precursor then has no rate. Nor has it where a form that wouldn't last crosses such a top, or loses one of two fragments other than H, sooner than it returns to the gas. Otherwise, where no form stays the surface is taken to be clean, though a few molecules may still break there, and where only another form does, whose layer wasn't calculated, the precursor has no rate. A layer is full by our own cut-off on what a further molecule gains, and a missing molecule's site is as it was before the inhibitor came. Further bonds, cross-links and reactions of a molecule's leftover ligands are left out, and only a few sorts of loss were searched. A form that has given off a by-product is assumed not to return, though on a hydroxylated oxide it might, by taking a neighbouring OH's proton.", "the_inhibitor's_fate": {"Co(0001)": {"r²SCAN+rVV10": ["thins or decomposes", "thins or decomposes", "thins or decomposes"], "rev-vdW-DF2": ["thins or decomposes", "thins or decomposes", "thins or decomposes"], "optB88-vdW": ["thins or decomposes", "thins or decomposes", "thins or decomposes"]}, "SiO₂": {"r²SCAN+rVV10": ["reacts too slowly to stay", "reacts too slowly to stay", "reacts too slowly to stay"], "rev-vdW-DF2": ["reacts too slowly to stay", "reacts too slowly to stay", "reacts too slowly to stay"], "optB88-vdW": ["reacts too slowly to stay", "reacts too slowly to stay", "reacts too slowly to stay"], "HSE06-D3(BJ)": ["reacts too slowly to stay", "reacts too slowly to stay", "reacts too slowly to stay"], "ωB97M-V": ["reacts too slowly to stay", "reacts too slowly to stay", "reacts too slowly to stay"]}}, "log10_of_the_precursor's_uptake_on_Co(0001)_over_that_on_SiO₂": {"without the inhibitor": {"r²SCAN+rVV10": [5.8, 5.3, 5.2], "rev-vdW-DF2": [11.5, 9.1, 7.5], "optB88-vdW": [7.1, 5.6, 4.6], "spread": [5.7, 3.8, 2.9]}}, "at_250_C": {"the inhibitor": "By r²SCAN+rVV10, on Co(0001) the inhibitor thins or decomposes, and on SiO₂ it reacts too slowly to stay. On Co(0001) heat breaks up a better-held molecule of the layer in very roughly 10^-4 s (C₄H₉S* → C₄H₉* + S*, +0.9 eV), though its fragments may rejoin. What that leaves can differ from the calculated gap.", "without the inhibitor": "By r²SCAN+rVV10, on Co(0001) the precursor binds by 1.9 eV and stays, and is assumed to be taken up at every collision, which is an upper limit, as any barrier on its way in is left out. On Co(0001) its bound state already has a bond far longer than in the gas, and so is partly reacted. On SiO₂ the precursor is taken up by reacting (O–H* + CoCp₂ → O–Co(C₅H₅)* + CpH), at about 10^-1 s⁻¹. Its calculated uptake is at least tenfold faster on Co(0001) by all 3 methods."}}, "run_times": {"about": "Measured hours of all the calculations that this pair draws on, most of which other records share. A card is a GPU.", "programs": ["dft", "dft", "PET-MAD-S 1.6.0", "PET-OMat-S 1.0.0", "simple-dftd3 1.7"], "r²SCAN+rVV10": {"core_hours": 4409.47}, "rev-vdW-DF2": {"core_hours": 214.98}, "optB88-vdW": {"core_hours": 200.98}, "HSE06-D3(BJ)": {"core_hours": 18.84, "card_hours": 0.09}, "ωB97M-V": {"core_hours": 0.53, "card_hours": 0.15}, "searches, and other runs": {"core_hours": 888.77, "card_hours": 0.24}}}